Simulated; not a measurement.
{"material": "amorphous SiO₂/largely crystalline HfO₂ with an oxide layer of 50% Mg and 50% Sc", "family": "dipole layers between amorphous silica and largely crystalline hafnia", "design": {"dopant": "Sc", "codopant": "Mg", "share": 50}, "added_cations_1e14_per_cm2": {"Mg": 3.63, "Sc": 3.63}, "method": "Learned potentials made this structure. NEP89 quenched the two films, and PET-MAD relaxed them, and then, with every mass set to 25 u, melted the middle of the stack at 5000 K, held it at 3200 K for 4.5 ps, cooled it to 1400 K in 9 ps and then to 100 K, and relaxed it. r²SCAN at 500 eV (PAW, Γ point, dipole correction) then relaxed it for up to 12 steps, towards 0.12 eV/Å. Atoms tagged 0 stayed where the potentials put them, and those tagged 2 moved as one body. The undoped stacks' and crystalline oxides' values were calculated beforehand in the DFT code, with the same PAW files. A threshold shift is the vacuum step of a blank, which is the same stack with a layer of HfO₂, less this stack's.", "check_against_measurements": "This method missed its check: for six elements, differences between mean shifts were 0.32 V off, where 0.25 was allowed and predicting no change gives 0.44. That supports a large change's direction, and not its size. The other quantities are unchecked. Measured with Sc alone, in other stacks: −0.05 V for a whole film of its oxide, with fixed charge taken out (Adachi et al., ECS Transactions 11(4), 157, 2007).", "limits": "There is no silicon channel, gate metal or fixed charge, and the layer was put at the interface by hand. The potentials have no explicit long-range electrostatics. PET-MAD's energies favour large dipoles more than r²SCAN's do, so it probably exaggerates differences between layers. The slab's free faces can set its gap. The melt's height is fixed by an assumed volume for each oxide, which the added thickness mostly repeats.", "note": "This is one small glass. Its step scatters from glass to glass by 0.6 to 1.2 V, depending on the layer, so only the mean of many is a prediction. A state's shares are as the DFT code divides it among the atoms, and another division would give other shares.", "zero_of_the_shifts": "The blank only adds HfO₂ to HfO₂, which should shift nothing, yet its vacuum step lies 0.26 ± 0.05 V from that of the stack with no layer, for an unknown cause. So the zero of these shifts is unsure by about that much, and those from the blank were mostly more negative than the measured ones.", "threshold_shift_of_all_cells_V": {"mean": -0.277, "standard_error": 0.072, "cells": 128, "mean_from_the_stack_with_no_layer": -0.012}, "r2SCAN": {"vacuum_step_hafnia_less_silica_eV": -1.762, "slab_gap_eV": 3.964, "highest_filled_state_shares": {"O": 0.94, "Si": 0.01, "Hf": 0.01, "Mg": 0.02, "Sc": 0.02}, "lowest_empty_state_shares": {"O": 0.3, "Si": 0.01, "Hf": 0.12, "Mg": 0.02, "Sc": 0.55}, "threshold_shift_V": 0.117, "largest_force_left_eV_per_angstrom": 0.086, "dopants": {"Mg": {"effective_coordination_number": 3.53, "oxygen_bond_angstrom": 2.019, "share_of_its_oxygens_on_Si": 0.62, "share_of_its_oxygens_on_Hf": 0.38}, "Sc": {"effective_coordination_number": 4.57, "oxygen_bond_angstrom": 2.08, "share_of_its_oxygens_on_Si": 0.61, "share_of_its_oxygens_on_Hf": 0.5}}, "Si_O_Si_bridges": 38, "oxygens_on_one_Si": 19, "O_O_bonds": 0}, "structure_from_the_learned_potentials": {"cell_angstrom": [10.5, 10.5, 28.0], "elements": "O Si Si O O Si Si O O Si O O Si O O O O O Si O O O O O O O O O Si O O Si O O O Si Si O O O Si O O O Si O O Si O O Si Si Si O Si O O O O Si O O Si Si Si O Si Si O O O O O O Hf O Hf Hf O O O O Hf Hf O Hf O O O O O O Hf Hf O O Hf Hf O O Hf O O Hf Hf O O O O Hf Hf O O Hf O O Hf O O O O O Hf O O Hf O Hf O Hf O O O O Hf O O O Hf O O O O Hf Mg Mg O O Sc Mg Sc O O O O Sc Mg O O O Sc O", "tags": "011101000001011010001111010101010000000011110111101000111001010111011001112211222121221112221211221122122221111211211122121212111222221211221121111111111111111111", "positions_angstrom": [[0.079, 10.281, 7.455], [6.586, 2.08, 14.898], [5.781, 5.815, 9.955], [0.695, 3.398, 9.566], [1.404, 2.57, 7.251], [7.008, 3.023, 8.913], [5.028, 10.358, 6.819], [2.867, 2.865, 5.141], [10.083, 4.404, 7.475], [9.795, 4.608, 5.863], [2.537, 8.238, 8.224], [3.191, 8.626, 12.199], [1.362, 2.436, 5.63], [8.362, 7.666, 10.908], [4.269, 0.26, 10.772], [9.0, 10.304, 5.296], [6.45, 7.197, 9.32], [5.268, 10.115, 8.398], [1.043, 3.939, 8.051], [8.203, 4.44, 5.512], [8.473, 9.206, 8.839], [5.288, 2.968, 14.395], [1.105, 5.315, 14.198], [9.963, 0.808, 9.952], [4.459, 1.349, 6.516], [9.65, 3.128, 11.77], [0.972, 0.906, 5.239], [5.463, 5.906, 11.505], [0.024, 10.211, 5.818], [10.038, 9.346, 12.057], [4.045, 9.175, 6.286], [3.201, 10.244, 11.899], [6.815, 3.069, 7.295], [0.403, 8.743, 5.296], [2.076, 5.134, 7.656], [9.358, 0.05, 8.507], [3.682, 5.298, 7.878], [0.218, 3.483, 5.103], [10.279, 6.094, 5.414], [7.656, 1.917, 5.176], [7.02, 6.457, 15.305], [7.79, 8.863, 13.174], [7.76, 2.487, 13.886], [3.453, 5.42, 13.082], [0.621, 7.326, 6.036], [3.019, 3.914, 15.317], [8.853, 10.434, 15.473], [5.583, 0.26, 9.85], [6.606, 9.675, 10.498], [2.228, 7.192, 5.826], [8.947, 8.102, 12.353], [4.264, 2.882, 5.987], [7.805, 0.562, 6.041], [8.265, 0.832, 7.586], [9.858, 2.755, 10.268], [6.189, 1.776, 9.608], [4.198, 5.55, 9.407], [6.435, 10.212, 6.037], [4.238, 3.925, 7.244], [0.358, 10.023, 10.87], [4.31, 6.599, 7.125], [1.61, 6.682, 10.097], [3.308, 7.849, 6.835], [2.656, 5.34, 14.506], [1.183, 7.701, 8.956], [6.571, 4.468, 9.504], [7.058, 3.302, 5.724], [7.434, 8.423, 9.847], [0.493, 9.015, 9.651], [5.545, 3.432, 5.108], [0.199, 7.421, 7.621], [7.135, 5.802, 16.858], [9.775, 7.392, 19.284], [4.548, 5.594, 17.285], [4.209, 3.846, 21.371], [0.327, 3.849, 22.846], [5.823, 9.131, 18.737], [3.2, 7.288, 17.445], [5.624, 5.601, 20.888], [3.095, 5.596, 21.083], [2.769, 0.345, 22.894], [6.984, 3.84, 18.626], [6.873, 2.096, 22.472], [0.601, 5.559, 18.769], [8.346, 5.597, 21.084], [6.874, 9.095, 22.472], [1.717, 0.212, 11.311], [1.788, 7.319, 19.025], [8.416, 7.394, 15.486], [8.018, 7.345, 22.896], [5.578, 3.849, 22.844], [5.622, 2.099, 20.886], [3.297, 4.0, 17.382], [1.624, 9.094, 22.473], [9.666, 0.33, 19.234], [9.78, 3.896, 19.232], [1.623, 5.595, 22.474], [4.21, 7.347, 21.373], [1.971, 8.977, 17.161], [7.246, 9.138, 17.174], [1.623, 2.096, 22.472], [0.328, 0.349, 22.845], [9.77, 5.821, 17.312], [9.461, 3.846, 21.372], [9.46, 7.348, 21.372], [0.327, 7.351, 22.848], [0.373, 2.1, 20.888], [9.661, 2.104, 17.247], [1.678, 0.462, 18.769], [7.18, 9.347, 14.94], [5.916, 5.584, 18.741], [3.096, 9.095, 21.084], [9.843, 9.115, 17.346], [8.522, 7.444, 17.631], [8.019, 0.345, 22.894], [4.23, 2.071, 17.152], [8.519, 0.395, 17.418], [4.471, 3.846, 19.192], [2.768, 7.343, 22.896], [3.095, 2.098, 21.083], [6.035, 0.517, 14.858], [8.345, 9.097, 21.084], [3.184, 0.175, 17.471], [2.769, 3.846, 22.897], [9.222, 4.468, 15.236], [9.459, 0.347, 21.37], [4.466, 0.335, 19.205], [5.779, 2.19, 18.628], [6.939, 0.544, 18.736], [4.209, 0.347, 21.371], [5.577, 0.351, 22.844], [0.374, 5.601, 20.889], [8.346, 2.098, 21.082], [5.577, 7.35, 22.847], [0.696, 9.046, 18.833], [0.374, 9.1, 20.888], [2.002, 5.597, 17.295], [5.968, 7.664, 15.144], [6.874, 5.595, 22.473], [5.624, 9.1, 20.889], [4.488, 7.373, 19.172], [7.018, 7.335, 18.982], [8.019, 3.845, 22.896], [0.364, 2.115, 18.842], [5.327, 4.862, 13.188], [3.21, 6.504, 11.295], [2.228, 0.772, 15.806], [0.791, 8.3, 14.641], [8.708, 4.11, 13.438], [2.588, 8.159, 14.014], [8.576, 3.941, 17.015], [9.46, 6.73, 13.014], [3.395, 0.608, 13.241], [4.479, 9.093, 17.228], [3.112, 6.75, 15.292], [3.585, 1.856, 14.712], [0.421, 9.854, 15.652], [1.753, 3.519, 18.57], [6.959, 5.372, 14.116], [7.062, 2.263, 16.518], [10.291, 6.587, 14.818], [8.575, 2.881, 9.311]]}, "structure_after_r2SCAN": {"cell_angstrom": [10.5, 10.5, 28.0], "elements": "O Si Si O O Si Si O O Si O O Si O O O O O Si O O O O O O O O O Si O O Si O O O Si Si O O O Si O O O Si O O Si O O Si Si Si O Si O O O O Si O O Si Si Si O Si Si O O O O O O Hf O Hf Hf O O O O Hf Hf O Hf O O O O O O Hf Hf O O Hf Hf O O Hf O O Hf Hf O O O O Hf Hf O O Hf O O Hf O O O O O Hf O O Hf O Hf O Hf O O O O Hf O O O Hf O O O O Hf Mg Mg O O Sc Mg Sc O O O O Sc Mg O O O Sc O", "tags": "011101000001011010001111010101010000000011110111101000111001010111011001112211222121221112221211221122122221111211211122121212111222221211221121111111111111111111", "positions_angstrom": [[0.079, 10.281, 7.455], [6.561, 2.434, 14.766], [5.799, 5.874, 9.901], [0.707, 3.414, 9.564], [1.404, 2.57, 7.251], [7.014, 3.063, 8.904], [5.028, 10.358, 6.819], [2.867, 2.865, 5.141], [10.083, 4.404, 7.475], [9.795, 4.608, 5.863], [2.537, 8.238, 8.224], [3.134, 8.815, 12.117], [1.362, 2.436, 5.63], [8.314, 7.714, 10.901], [4.256, 0.406, 10.722], [9.0, 10.304, 5.296], [6.442, 7.254, 9.24], [5.268, 10.115, 8.398], [1.043, 3.939, 8.051], [8.203, 4.44, 5.512], [8.475, 9.214, 8.835], [5.238, 3.292, 14.283], [1.11, 5.693, 13.995], [9.934, 0.837, 9.942], [4.459, 1.349, 6.516], [9.676, 3.276, 11.757], [0.972, 0.906, 5.239], [5.56, 6.02, 11.451], [0.024, 10.211, 5.818], [10.077, 9.372, 12.006], [4.045, 9.175, 6.286], [3.171, 10.429, 11.836], [6.815, 3.069, 7.295], [0.403, 8.743, 5.296], [2.076, 5.134, 7.656], [9.358, 0.05, 8.507], [3.682, 5.298, 7.878], [0.218, 3.483, 5.103], [10.279, 6.094, 5.414], [7.656, 1.917, 5.176], [6.996, 6.821, 15.193], [7.797, 9.09, 13.065], [7.719, 2.9, 13.77], [3.493, 5.632, 12.97], [0.621, 7.326, 6.036], [2.96, 4.268, 15.202], [8.798, 10.824, 15.301], [5.582, 0.316, 9.821], [6.582, 9.719, 10.482], [2.228, 7.192, 5.826], [8.917, 8.206, 12.318], [4.264, 2.882, 5.987], [7.805, 0.562, 6.041], [8.265, 0.832, 7.586], [9.855, 2.831, 10.274], [6.191, 1.822, 9.587], [4.203, 5.578, 9.403], [6.435, 10.212, 6.037], [4.238, 3.925, 7.244], [0.362, 10.096, 10.824], [4.31, 6.599, 7.125], [1.582, 6.724, 10.1], [3.308, 7.849, 6.835], [2.65, 5.674, 14.351], [1.171, 7.73, 8.946], [6.58, 4.522, 9.454], [7.058, 3.302, 5.724], [7.403, 8.464, 9.82], [0.523, 9.079, 9.618], [5.545, 3.432, 5.108], [0.199, 7.421, 7.621], [7.146, 6.195, 16.758], [9.75, 7.825, 19.112], [4.533, 6.005, 17.119], [4.18, 4.294, 21.188], [0.298, 4.297, 22.663], [5.786, 9.558, 18.558], [3.187, 7.711, 17.27], [5.596, 6.049, 20.706], [3.066, 6.044, 20.9], [2.74, 0.793, 22.711], [6.95, 4.244, 18.479], [6.844, 2.543, 22.289], [0.591, 5.999, 18.59], [8.318, 6.044, 20.901], [6.845, 9.543, 22.289], [1.679, 0.374, 11.256], [1.767, 7.749, 18.848], [8.385, 7.774, 15.359], [7.99, 7.793, 22.713], [5.549, 4.297, 22.661], [5.593, 2.547, 20.703], [3.273, 4.416, 17.238], [1.595, 9.542, 22.29], [9.623, 0.783, 19.058], [9.73, 4.347, 19.012], [1.595, 6.043, 22.291], [4.182, 7.794, 21.19], [1.954, 9.401, 16.999], [7.217, 9.557, 17.012], [1.595, 2.543, 22.289], [0.299, 0.797, 22.662], [9.808, 6.318, 17.097], [9.432, 4.294, 21.189], [9.431, 7.796, 21.189], [0.298, 7.799, 22.665], [0.344, 2.548, 20.705], [9.649, 2.512, 17.066], [1.642, 0.898, 18.601], [7.15, 9.687, 14.785], [5.897, 6.003, 18.574], [3.067, 9.543, 20.901], [9.806, 9.562, 17.193], [8.489, 7.892, 17.482], [7.99, 0.793, 22.711], [4.196, 2.48, 16.986], [8.469, 0.836, 17.24], [4.444, 4.273, 19.021], [2.74, 7.791, 22.713], [3.066, 2.546, 20.9], [6.034, 0.871, 14.707], [8.317, 9.545, 20.901], [3.146, 0.599, 17.307], [2.741, 4.293, 22.714], [9.277, 4.791, 15.159], [9.43, 0.795, 21.188], [4.427, 0.767, 19.03], [5.746, 2.599, 18.457], [6.903, 0.954, 18.581], [4.18, 0.795, 21.188], [5.548, 0.798, 22.662], [0.346, 6.049, 20.706], [8.317, 2.545, 20.899], [5.548, 7.797, 22.664], [0.672, 9.479, 18.656], [0.345, 9.547, 20.705], [1.99, 6.018, 17.13], [5.934, 8.015, 15.036], [6.845, 6.043, 22.29], [5.595, 9.547, 20.706], [4.456, 7.809, 18.992], [6.986, 7.768, 18.831], [7.991, 4.293, 22.713], [0.342, 2.541, 18.662], [5.361, 5.069, 13.144], [3.204, 6.659, 11.245], [2.159, 1.218, 15.67], [0.688, 8.598, 14.594], [8.777, 4.481, 13.34], [2.461, 8.492, 13.915], [8.569, 4.339, 16.925], [9.361, 6.829, 13.028], [3.356, 0.795, 13.182], [4.455, 9.528, 17.046], [3.098, 7.094, 15.121], [3.51, 2.211, 14.547], [0.31, 10.234, 15.461], [1.719, 3.959, 18.425], [6.952, 5.679, 14.077], [7.031, 2.618, 16.393], [10.281, 6.828, 14.853], [8.574, 2.919, 9.319]]}, "run_times": ["melt and quench of 2 cells with the learned potential PET-MAD, 64 runs (162 atoms): 2,001 to 4,975 s each on 4 vCPUs (AMD EPYC, Intel Xeon).", "r²SCAN relaxation, 128 runs (162 atoms): 108 to 693 s each on 16 vCPUs (AMD EPYC, Intel Xeon).", "HSE06 single point, 4 runs (162 atoms): 415 to 692 s each on 16 vCPUs (AMD EPYC)."]}